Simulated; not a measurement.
{"fragment": "Si", "formula": "Si", "covered_by": "Si*, 20 in the cell, or 14.8 a nm²", "face": "Mo₃Si(110)", "about": "Part of a network of reactions for the thermal atomic layer deposition of Mo3Si on itself. The slab was cut from the crystal at rev-vdW-DF2's lattice (a = 4.891 Å), and is 6.7 Å thick, with its lowest 44% of atoms held and Si outermost. In rev-vdW-DF2 it had the lowest surface energy of 15 endings of 5 low-index faces that aren't polar, each in its smallest cell, at chemical potentials midway between those of the film's equilibria with its two neighbouring solids. In rev-vdW-DF2's tests of this slab with Cl, CO and an adatom, a finer k-mesh than the energies' moved an energy of adsorption by up to 0.008 eV (0.5%), a wider cell (where the site was the same) by 0.005 eV (0.3%), and more held layers by 0.05 eV (3.1%), where the percentages are of those energies' mean size.", "method": "Plane-wave PAW DFT in our DFT code. rev-vdW-DF2 made the structures and vibrations, from starts that learned potentials proposed, and r²SCAN+rVV10, optB88-vdW and RPBE are single points on those structures. optB88-vdW is close kin to rev-vdW-DF2, so their agreement shows little. RPBE has no dispersion, so it binds large fragments too weakly, to the slab and to each other. A star marks what is adsorbed. Energies are electronic, with no zero-point energy unless they say so. PET-MAD ran with D3 dispersion. The slab is Mo48Si24, with its lowest 32 atoms held, in a cell of 1.35 nm² by 22.5 Å, with a dipole correction. Its k-mesh is 2×2 shifted for structures and 3×3 shifted for energies, which are extrapolated from a Gaussian smearing of 0.2 eV. Each energy had a search for lower electronic states. rev-vdW-DF2's also tested for a magnet, and the other methods have spin only where it found one. In a bond or a structure the slab's atoms are marked (s) and the layer's (l), and z is from the slab's highest atom under the layer alone. Atoms count as bonded within 1.22 times the sum of their covalent radii plus 0.1 Å, and hollows of different stacking aren't told apart. Wavenumbers are with the slab held still, so by the reduced mass the stretch of a bond to one of its atoms is too low, by up to about half where that atom is much the lighter. The layer is held still too, so the stretch of a heavy atom's bond to one of its light atoms can be several times too low. The layer serves as the surface. Its atoms stay near their places in the lowest arrangement found in which all touch the slab, and none of the slab's moves by over about 1.8 Å. Each energy is taken against that layer alone. Whatever the equation names is added to the whole layer. Whether such a layer would form, or last at a process's temperature, isn't tested here.", "the_layer_alone_in_rev-vdW-DF2": {"copies_by_their_bonds": {"Si to 3 Mo and 2 Si": 8, "Si to 2 Mo and 1 Si": 4, "Si to 1 Mo and 1 Si": 4, "Si to 2 Mo and 2 Si": 2, "Si to 1 Mo": 2}, "contacts_of_bonding_length_between_copies": {"Si–Si": 27}}, "known_errors": ["Against 9 binding energies of H, O and small molecules on Ru, Rh and Ir, derived from measurements, the mean absolute error was 0.33 eV (29% of the mean size) in rev-vdW-DF2, 0.49 (43%) in r²SCAN+rVV10, 0.33 (29%) in optB88-vdW and 0.29 (25%) in RPBE. In rev-vdW-DF2, all of them were too strong. RPBE's error is mostly that of NH₃ and two alkanes, which it binds too weakly or not at all. In rev-vdW-DF2, 7 differences between them of over 0.2 eV (0.61 on average) were 25% off, and 100% had the right sign. So rev-vdW-DF2 missed our pass mark (0.2 eV and 25%, with differences under 50% off and 85% right in sign). Trends between faces are barely tested. No measured case had a halogen, a precursor or a large ligand, or was on Mo or a compound.", "No measured case had B, Si, P, a bare cluster or a C–C scission, and the error in an energy of formation grows with each atom.", "That check is of clean faces. Among spectators only two values were checked, water's binding among O on Ru and CO's barrier to burning among O on Rh (with 0.44 of a layer, against the measured 0.5), and the mean absolute error was 0.18 eV (20% of the mean size) in rev-vdW-DF2, 0.33 (37%) in r²SCAN+rVV10, 0.18 (21%) in optB88-vdW and 0.27 (30%) in RPBE. These are too few for a pass.", "A lower arrangement may exist. A fragment that is no step's reactant has seldom had such a start.", "Of 161 random states and tops on covered faces, a search twice as long from another seed found one lower by over 0.1 eV for 29 (18%), by 1.12 eV at most, and only a higher one for 25. It found one for 1 of the 2 that had none.", "In 14 random cases with no spin in the narrower cells, VASP's r²SCAN+rVV10 gave the saddles' heights over their two ends within 0.008 eV of this program's on average (1.0% of their mean size), and 0.04 eV at worst."], "search": "The learned potential PET-MAD relaxed 32 starts. Another learned potential relaxed the lowest again, with more starts. DFT relaxed 5 of the proposed structures.", "reaction": "SiH4(g) → Si* + 2 H2(g)", "its_energy_eV": {"covered": {"rev-vdW-DF2": 0.2, "r²SCAN+rVV10": 0.26, "optB88-vdW": 0.36, "RPBE": 0.45, "range": "0.25 eV, 79% of their mean size (0.16 eV without RPBE)", "signs": "agree"}, "clean": {"rev-vdW-DF2": -0.57, "r²SCAN+rVV10": -0.52, "optB88-vdW": -0.39, "RPBE": -0.3}}, "rise_from_the_clean_face_eV": {"rev-vdW-DF2": 0.77, "r²SCAN+rVV10": 0.77, "optB88-vdW": 0.75, "RPBE": 0.75, "range": "0.02 eV, 3% of their mean size (0.02 eV without RPBE)", "signs": "agree"}, "in_rev-vdW-DF2": {"bonded": "Si to 4 Si", "bonded_on_the_clean_face": "Si to 3 Mo and 1 Si", "bonds_to_the_slab_Å": {"Si1–Si(l)": [2.41, 2.49, 2.5], "Si1–Si(s)": [2.8]}, "bader_charge_e": 0.1, "work_function_eV": {"the_layer_alone": 4.7, "with_it": 4.73}, "wavenumbers_cm-1": "121 235 267", "structure_Å": "Si1 0.00 0.00 2.58; Si(s) 0.88 0.39 -0.05; Si(l) -1.76 0.64 0.94; Si(l) -0.20 -1.64 0.82; Si(l) 0.44 2.25 1.57"}, "run_times": ["a search for a fragment's layers with the learned potential PET-MAD (104 atoms): 2,033 s on 16 vCPUs (AMD EPYC).", "anneals by molecular dynamics, and relaxations with a learned potential, and not DFT (92 atoms): 119 s on one shared H100.", "relaxations with a learned potential, and not DFT, 2 runs (92 to 93 atoms): 2 to 5 s each on one shared H100.", "rev-vdW-DF2 relaxation of a slab in our DFT code, 10 runs (92 to 93 atoms): 76 to 262 s each on 16 vCPUs (AMD EPYC, Intel Xeon).", "rev-vdW-DF2 single point on a slab in our DFT code, with a search for lower electronic states, 4 runs (92 to 93 atoms): 78 to 526 s each on 16 vCPUs (AMD EPYC, Intel Xeon).", "a search for a fragment's poses with the learned potential PET-MAD (93 atoms): 131 s on 16 vCPUs (AMD EPYC).", "r²SCAN+rVV10 single point on a slab in our DFT code, with a search for lower electronic states, 2 runs (92 to 93 atoms): 185 to 542 s each on 16 vCPUs (AMD EPYC, Intel Xeon).", "optB88-vdW single point on a slab in our DFT code, with a search for lower electronic states, 2 runs (92 to 93 atoms): 56 to 126 s each on 16 vCPUs (AMD EPYC, Intel Xeon).", "RPBE single point on a slab in our DFT code, with a search for lower electronic states, 2 runs (92 to 93 atoms): 55 to 79 s each on 16 vCPUs (AMD EPYC, Intel Xeon).", "rev-vdW-DF2 force constants of an adsorbate by finite differences in our DFT code (93 atoms): 78 s on 16 vCPUs (AMD EPYC)."]}